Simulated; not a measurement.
{"material": "amorphous Al₅₆Zr₂₆Hf₁₈ oxynitride with 50% N", "nominal_atomic_percent": {"Al": 23.57, "Hf": 7.58, "N": 28.96, "O": 28.96, "Zr": 10.94}, "how_its_cells_were_made": "The learned potential PET-MAD-S 1.6 cooled 6 melts of about 101 atoms (starting temperature 3600 to 4300 K) at 79 to 95 K/ps, with its pressure corrected to DFT's, to 45% of their starting temperature, and then to 300 K in a few ps. VASP, in r²SCAN+rVV10 without spin, then relaxed each glass's atoms and volume at 0 K. Springs kept the hot anions from pairing. So fast a quench leaves more disorder than a real glass has, and the composition may really crystallise or unmix.", "cell": "Number 1 of 6. One cell's values scatter about the glass's.", "atoms_in_the_cell": {"Al": 23, "Hf": 8, "N": 29, "O": 29, "Zr": 11}, "structure": {"method": "A learned potential's quench, last relaxed in r²SCAN+rVV10 by our DFT code.", "cubic_cell_side_angstrom": 10.667, "positions_angstrom": {"Al": [[4.3, 9.64, 1.75], [9.16, 2.02, 5.67], [2.03, 7.63, 0.04], [6.32, 0.01, 10.14], [4.2, 4.0, 2.67], [1.1, 9.63, 1.46], [7.59, 6.86, 4.69], [1.75, 5.66, 8.66], [9.67, 4.93, 4.67], [0.14, 10.11, 7.31], [5.61, 6.55, 6.43], [9.0, 10.63, 0.53], [3.66, 5.4, 0.04], [1.67, 2.1, 1.65], [8.23, 5.48, 1.93], [6.75, 3.85, 4.63], [6.91, 5.75, 9.23], [0.74, 5.13, 1.95], [7.79, 3.5, 7.29], [5.97, 1.65, 6.86], [3.9, 1.29, 9.82], [0.86, 1.07, 9.71], [8.83, 0.98, 8.51]], "Hf": [[2.86, 7.33, 2.78], [6.6, 1.16, 3.02], [2.53, 7.6, 6.9], [9.35, 7.31, 10.55], [4.66, 8.38, 9.28], [4.35, 3.95, 7.5], [5.29, 9.31, 4.74], [9.75, 5.6, 7.4]], "N": [[8.42, 8.87, 0.78], [6.82, 10.0, 3.73], [6.1, 3.52, 6.49], [8.35, 4.44, 3.48], [8.11, 3.51, 0.93], [10.13, 2.11, 9.22], [3.91, 5.87, 6.58], [9.31, 3.87, 6.19], [4.32, 1.86, 8.06], [4.69, 8.22, 2.99], [7.41, 6.19, 0.31], [1.0, 8.91, 6.28], [5.01, 0.6, 5.67], [0.3, 3.33, 1.43], [2.59, 7.38, 8.98], [7.76, 7.21, 2.9], [8.46, 0.72, 2.12], [6.15, 7.08, 8.21], [5.44, 3.0, 3.55], [5.44, 1.51, 0.13], [1.15, 5.83, 6.88], [9.22, 6.61, 5.58], [5.57, 9.32, 0.42], [7.81, 1.64, 7.19], [2.21, 6.04, 1.1], [6.6, 8.09, 5.75], [0.63, 5.44, 3.85], [2.76, 8.94, 1.11], [8.26, 4.57, 8.7]], "O": [[6.45, 5.6, 5.11], [2.31, 1.65, 10.64], [3.6, 5.43, 3.47], [0.97, 8.57, 3.0], [9.88, 5.83, 1.26], [7.94, 0.67, 10.0], [0.4, 8.22, 0.26], [4.47, 0.37, 2.88], [10.37, 2.0, 4.18], [2.84, 2.84, 2.73], [7.75, 2.11, 4.44], [0.14, 5.44, 9.35], [9.27, 9.92, 8.15], [1.32, 0.53, 2.5], [3.2, 3.31, 5.73], [2.35, 0.6, 5.33], [4.08, 8.92, 6.91], [3.0, 4.56, 9.23], [0.1, 0.05, 0.31], [6.31, 9.78, 8.56], [5.61, 4.45, 9.19], [4.7, 6.86, 0.04], [8.93, 7.27, 8.52], [10.27, 0.73, 6.22], [1.42, 0.26, 8.25], [4.67, 4.32, 1.04], [3.76, 10.27, 9.22], [9.74, 9.37, 4.44], [2.41, 7.29, 4.79]], "Zr": [[3.81, 1.75, 4.36], [6.25, 3.35, 0.11], [0.59, 0.17, 4.46], [8.45, 9.24, 2.92], [9.25, 2.68, 2.56], [2.4, 5.09, 5.15], [6.32, 7.64, 1.34], [9.71, 3.79, 10.2], [7.56, 8.55, 7.59], [0.26, 7.63, 4.79], [3.36, 0.19, 7.2]]}}, "density": {"method": "The volume that VASP's r²SCAN+rVV10 gave after the learned potential's quench.", "known_error": "It was 4% from the measured density (root mean square) in 45 oxide glasses and dense films.", "g_per_cm3": 5.37}, "thermal_conductivity": {"method": "Calculated by the harmonic theory of Allen and Feldman, in r²SCAN+rVV10 without spin, by our plane-wave PAW DFT code. That relaxed the cell's atoms again at its volume, to 0.003 eV/Å, and found its force constants by perturbation theory, at 500 eV and Γ. They were interpolated to 4×4×4 wavevectors, with the long-ranged forces of the Born charges. A mode's diffusivity sums its couplings to the others by the heat flux, and we gave that sum's delta function a Gaussian's standard deviation of 1.4 meV, which is four spacings of the lower half of the modes. The modes have Bose–Einstein statistics, and the structure is frozen at every temperature. Anharmonicity, the long free paths of sound waves, any electrons' heat and a film's interfaces are left out.", "known_error": "It usually reads low, and it failed its check on films. For about 55 bulk oxide glasses at room temperature, it gave a median 0.8 of the measured value, and 0.65 to 1.1 for eight in ten. About a quarter of those were measured as diffusivities, which we multiplied by our own heat capacities. For 19 oxide and nitride films the median was 0.8 too, but that range was 0.5 to 1.6, and it predicted the changes between one laboratory's films no better than assuming none. In–Zn and In–Ga–Zn oxides read 0.45 to 0.75, and no oxide of Hf or Zr could be checked. Other temperatures are nearly unchecked, and the cold values can be much lower still, as Si₃N₄'s was at 100 K.", "at_300_k_w_per_m_k": 0.912, "along_x_y_and_z_at_300_k_w_per_m_k": [0.932, 0.873, 0.93], "by_temperature_w_per_m_k": {"100 K": 0.372, "150 K": 0.563, "200 K": 0.714, "250 K": 0.828, "300 K": 0.912, "400 K": 1.02, "500 K": 1.08, "600 K": 1.12}}, "dielectric_response": {"method": "Perturbation theory in r²SCAN+rVV10 by our DFT code, on a shifted 2×2×2 mesh, with the ions' part from the harmonic modes at Γ. One soft mode can dominate that part in a cell.", "known_error": "These weren't themselves checked against measurements. In 356 oxide cells both constants were a median 2% above those of a method in VASP, whose static constant erred by about 25% against measured oxides. That one was 1.6 to 1.8 times too high for five of nine films with much La or Zr, and only 0.4 to 0.6 of the four highest measured constants, those of Nb₂O₅, SrTa₂O₆, LaLuO₃ and a bismuth borate.", "electronic_dielectric_constant": 4.88, "static_dielectric_constant": 18.5, "mean_born_charges_e": {"Al": 2.82, "Hf": 4.65, "N": -2.88, "O": -2.43, "Zr": 4.72}}, "run_times": ["r²SCAN+rVV10 relaxation, perturbation theory with a field and Allen–Feldman sums in our DFT code (100 atoms): 481 s on 16 vCPUs (AMD EPYC)."]}